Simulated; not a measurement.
{"formula": "BaBAsS4", "space_group": "Pnma", "property": "surface energy and band edges", "of": {"face": "(0 0 1)", "termination": "Ba, with 2 S at 0.50 Å beneath it as cut"}, "method": {"name": "r²SCAN+rVV10 on a slab, with HSE06 for the band edges that are marked so", "program": "dft", "known_error": "In our tests on ten faces, ionisation energies were on average 0.4 eV off in HSE06 and 0.8 in r²SCAN, and up to 1.1 and 1.7 too low (MgO), and seven faces' affinities 0.3 and 0.4 eV off on average, and up to 0.9 and 1.2; the surface energy is untested."}, "notes": ["The cut breaks 10.2 Ba–S (3.18 to 3.37 Å) bonds per nm², for the two new faces together.", "The slab is bare and stoichiometric. A learned potential (PET-OMat) chose its cut and starting positions, from which r²SCAN+rVV10 relaxed it, with its middle held. A reconstruction may have been missed.", "The remaining notes are on the crystal's structure and ground state.", "The gap in r²SCAN+rVV10 is typically 20 to 30% too narrow, by our tests."], "values": {"surface_energy_J_per_m2": 0.32, "ionisation_energy_eV": 4.98, "electron_affinity_eV": 2.32, "ionisation_energy_hse06_eV": 5.34, "electron_affinity_hse06_eV": 2.0, "gap_at_face_eV": 2.66, "tensile_surface_stress_averaged_over_directions_N_per_m": 0.1, "outer_atoms_move_out_from_slab_middle_A": {"Ba": -0.36}}, "structure": {"cell": {"a": 9.589, "b": 6.13, "c": 11.722}, "sites": [["Ba", "4c", 0.0233, 0.25, 0.1697], ["B", "4c", 0.3095, 0.25, 0.955], ["As", "4c", 0.1967, 0.25, 0.524], ["S", "4c", 0.3416, 0.25, 0.1034], ["S", "4c", 0.4139, 0.25, 0.5872], ["S", "8d", 0.214, 0.5002, 0.3731]], "relaxed_in": "r²SCAN+rVV10", "starting_structure": "a guess, made by putting other elements into another crystal's structure, and relaxing or resizing it with learned potentials", "slab": {"atoms": 56, "thickness_A": 23.4, "surface_cell": {"a": 6.13, "b": 9.59, "gamma": 90.0}}}, "ground_state": {"method": "r²SCAN+rVV10", "program": "dft", "energy_above_hull_meV_per_atom": 0, "magnetic_order": "none"}, "run_times": {"this_property": ["The learned potential PET-OMat, first guess at the structure, which DFT may not use (28 atoms): 16 s on 4 vCPUs (AMD EPYC).", "The learned potential PET-OMat, screening and relaxations of candidate slabs, 3 runs (at most 128 atoms): from 65 s (1 face) to 9.3 min (13 faces) on 16 vCPUs, summing to 12 min.", "r²SCAN+rVV10 relaxation in a fixed cell, 6 runs (6 k-points, cell with vacuum): from 20 s (28 atoms, 5 steps) to 52 s (84 atoms, 7 steps) on 16 vCPUs (AMD EPYC), summing to 3.8 min.", "r²SCAN+rVV10 single point, 10 runs: from 9 s (28 atoms, 36 k-points) to 67 s (84 atoms, 8 k-points, cell with vacuum) on 16 vCPUs, summing to 4.4 min.", "r²SCAN+rVV10 single point, 2 runs (28 atoms): 24 s (4 k-points, cell with vacuum) and 34 s (24 k-points) on 4 vCPUs (AMD EPYC).", "r²SCAN+rVV10 single point with band energies, 3 runs (bands at 14 k-points, cell with vacuum): from 54 s (56 atoms, 12 k-points) to 2.0 min (84 atoms, 8 k-points) on 16 vCPUs (AMD EPYC), summing to 4.6 min.", "r²SCAN+rVV10 single point with band energies, 2 runs (28 atoms, bands at 1 k-point): 20 s (18 k-points) and 23 s (16 k-points) on 4 vCPUs (AMD EPYC).", "HSE06 single point with band energies (28 atoms, 16 k-points, bands at 7 k-points): 31 s on 32 vCPUs (Intel Xeon).", "HSE06 single point, 3 runs (cell with vacuum): from 33 s (28 atoms, 4 k-points) to 86 s (56 atoms, 4 k-points) on 16 vCPUs (AMD EPYC), summing to 2.8 min.", "Together these used 7.7 vCPU-hours.", "These runs were for 3 cuts of its faces together."]}}